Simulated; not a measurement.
{"formula": "YPdZnGa2", "space_group": "I-4m2", "property": "relaxed structure and formation energy", "method": {"name": "r²SCAN", "program": "dft", "known_error": "On alloys and other crystals with few anions or none in our tests, it missed measured formation enthalpies by 0.05 eV per atom and volumes by 1.5% on average. Its competing phases and elements may have used any of our builds. Put on one zero, their energies agreed within 0.13 meV per atom in nine of ten, but about one magnetic run in fifty ended in another state."}, "notes": ["A learned potential took the relaxation's first steps, and DFT finished it. No distortion of lower symmetry was looked for, except any that an order of spins or orbitals brings, so the crystal may be unstable against one.", "The hull is built from a list of measured and predicted phases of these elements, in the same method. Most of those were relaxed by a learned potential and then loosely by DFT, which in a few left the potential's cell as it was.", "In our tests the cohesive energies of 22 transition metals missed by 0.4 eV per atom on average, and a compound carries its elements' errors in proportion.", "The states at the Fermi level are averaged over about 0.1 eV.", "Our list of phases has no other structure of this formula, so none was compared."], "values": {"formation_energy_eV_per_atom": -0.677, "energy_above_hull_meV_per_atom": 36, "cohesive_energy_eV_per_atom": 3.75, "band_gap_eV": 0.0, "states_at_fermi_level_per_eV_per_atom": 0.51, "unenhanced_sommerfeld_coefficient_mJ_per_K2_per_mol_of_atoms": 1.2, "density_g_per_cm3": 7.35, "volume_Å3_per_atom": 18.09, "magnetic_order": "none", "dimensions_of_bonding": 3, "is_polar": false, "nearest_neighbours_Å": {"Ga–Ga": 2.43, "Pd–Ga": 2.51, "Zn–Ga": 2.51, "Y–Ga": 3.18}, "neighbours": {"Y": "8 Ga at 3.18 Å, 4 Pd at 3.35 Å and 4 Zn at 3.35 Å", "Pd": "4 Ga at 2.51 Å, 4 Zn at 2.93 Å and 4 Y at 3.35 Å [distorted cuboctahedron]", "Zn": "4 Ga at 2.51 Å, 4 Pd at 2.93 Å and 4 Y at 3.35 Å [distorted cuboctahedron]", "Ga": "1 Ga at 2.43 Å, 2 Pd at 2.51 Å, 2 Zn at 2.51 Å and 4 Y at 3.18 Å"}, "lowest_mixture_of_other_formulas": [{"formula": "YPdGa2", "space_group": "Cmcm", "share_of_atoms": 0.64, "formation_energy_eV_per_atom": -0.857, "structure_is_from": "the Materials Project"}, {"formula": "YZn2Ga2", "space_group": "I4/mmm", "share_of_atoms": 0.2, "formation_energy_eV_per_atom": -0.524, "structure_is_by_analogy": true}, {"formula": "PdZn3", "space_group": "I4/mmm", "share_of_atoms": 0.16, "formation_energy_eV_per_atom": -0.376, "structure_is_from": "the Materials Project"}], "energy_above_that_mixture_meV_per_atom": 36}, "structure": {"cell": {"a": 4.149, "c": 10.506}, "sites": [["Y", "2a", 0, 0, 0], ["Pd", "2c", 0, 0.5, 0.25], ["Zn", "2d", 0, 0.5, 0.75], ["Ga", "4e", 0, 0, 0.3842]], "relaxed_in": "r²SCAN", "before_relaxation": {"source": "a calculated one from the Alexandria database", "space_group": "I-4m2", "cell": {"a": 4.179, "c": 10.616}, "sites": [["Y", "2a", 0, 0, 0], ["Pd", "2c", 0, 0.5, 0.25], ["Zn", "2d", 0, 0.5, 0.75], ["Ga", "4e", 0, 0, 0.3846]]}}, "notes_on_the_results": {"notes": ["The formation energy is relative to hcp Y (ferromagnetic in r²SCAN, unlike the real metal; the moments lower that metal by about 40 meV per Y atom), fcc Pd (ferromagnetic in r²SCAN, unlike the real metal; the moments lower that metal by about 10 meV per Pd atom), hcp Zn and α-Ga.", "No lower state came from starting with parallel or opposed spins. The first, coarse run had moments, which died in the relaxation."]}, "run_times": {"relaxation_and_ground_state": ["The learned potential PET-MAD, first guess at the structure, which DFT may not use (5 atoms): 12 s on 4 vCPUs (AMD EPYC).", "r²SCAN single point, 10 runs: from 7 s (5 atoms, 400 k-points, light settings) to 31 s (10 atoms, 200 k-points, spin-polarised, light settings) on 4 vCPUs (AMD EPYC), summing to 2.1 min.", "r²SCAN single point (10 atoms, 288 k-points, spin-polarised, light settings): 15 s on 16 vCPUs (AMD EPYC).", "r²SCAN relaxation, 2 runs (5 atoms, 400 k-points, spin-polarised, 6 steps): 20 to 23 s each on 4 vCPUs (AMD EPYC).", "r²SCAN single point with band energies (5 atoms, 512 k-points, bands at 210 k-points): 21 s on 4 vCPUs (AMD EPYC).", "Together these used 17 vCPU-minutes."]}}